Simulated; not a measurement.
{"formula": "NaAl(CO3)(OH)2", "space_group": "Imma", "property": "second-order optical susceptibility", "method": {"name": "the symmetry of the structure as r²SCAN relaxed it, within 0.03 Å", "program": "dft", "known_error": "It is exact for that structure, but the relaxation can lose a weak distortion, and can't find one that the starting structure's symmetry forbids."}, "notes": ["The remaining notes are on the crystal's structure and ground state.", "The gap in r²SCAN is typically 20 to 30% too narrow, by our tests."], "structure": {"cell": {"a": 5.577, "b": 6.731, "c": 10.38}, "sites": [["Na", "4a", 0, 0, 0], ["Al", "4c", 0.25, 0.25, 0.25], ["H", "8h", 0, 0.0502, 0.72], ["C", "4e", 0, 0.25, 0.4983], ["O", "4e", 0, 0.25, 0.6192], ["O", "8h", 0, 0.0677, 0.2246], ["O", "8i", 0.2018, 0.25, 0.4352]], "relaxed_in": "r²SCAN", "starting_structure": "a calculated one from the Materials Project"}, "values": {"powder_d_pm_per_V": 0.0, "largest_d_with_pump_and_harmonic_polarised_alike_pm_per_V": 0.0}, "ground_state": {"method": "r²SCAN", "program": "dft", "energy_above_hull_meV_per_atom": 0, "magnetic_order": "none"}, "notes_on_the_results": {"notes": ["It is zero, since the crystal has an inversion centre.", "The remaining notes are on the crystal's structure and ground state.", "The crystal's relaxation began in space group Ima2 with 20 atoms in the primitive cell, and ended within 0.03 Å of the higher symmetry of space group Imma."]}}